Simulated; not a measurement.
{"formula": "La2FePdO6", "space_group": "C2/m", "property": "band gap", "method": {"name": "HSE06, without phonons or spin–orbit coupling", "program": "dft", "known_error": "In our tests on 44 magnetic insulators of 3d metals, HSE06 missed the measured gap, mostly an edge of absorption, by 0.7 eV on average, and was usually too wide."}, "notes": ["The least direct gap is taken within one spin.", "HSE06's band edges were sought on its k-mesh, at points where the ground state's bands lie at or near their edges, and where its own levels pointed to a narrower gap. So a place that symmetry doesn't fix is usually taken from those bands, and is only rough.", "Coordinates of k are in the reciprocal axes of the conventional cell.", "The remaining notes are on the crystal's structure and ground state.", "r²SCAN+U can choose the wrong magnetic order, or give one to a crystal that really has none."], "caution": "Some of these results are doubtful; see the notes after them.", "structure": {"cell": {"a": 9.901, "b": 5.506, "c": 5.599, "beta": 123.96}, "sites": [["La", "4i", 0.248, 0, 0.7357], ["Fe", "2a", 0, 0, 0], ["Pd", "2d", 0, 0.5, 0.5], ["O", "4i", 0.2325, 0, 0.1404], ["O", "8j", 0.0565, 0.249, 0.3048]], "relaxed_in": "r²SCAN+U (U = 2.5 eV on Fe)", "starting_structure": "a calculated one from the Alexandria database"}, "values": {"band_gap_eV": 1.57, "gap_type": "indirect", "valence_top_at": "zone-boundary point k = (0, 0, 0.5)", "conduction_bottom_at": "Γ", "least_direct_gap_eV": 1.86, "least_direct_gap_at": "near k = (0.59, 0, 0.02)", "sizes_of_the_largest_moments_within_atomic_spheres_μB": {"Fe": 3.93, "Pd": 0.45}}, "ground_state": {"method": "r²SCAN+U", "program": "dft", "energy_above_hull_meV_per_atom": 51, "band_gap_eV": 0.31, "magnetic_order": "ferrimagnetic"}, "notes_on_the_results": {"notes": ["Both edges belong to the minority spin.", "HSE06 can hold up moments and open a false gap in a compound of a 4d or 5d metal that is really a metal, as many ruthenates and molybdates are.", "The remaining notes are on the crystal's structure and ground state.", "The crystal's relaxation began in space group R-3 with 10 atoms in the primitive cell, and didn't keep that symmetry."]}, "run_times": {"this_property": ["HSE06 single point with band energies (10 atoms, 60 k-points, bands at 9 k-points, spin-polarised): 33 s on 16 vCPUs (AMD EPYC)."]}}